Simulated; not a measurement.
{"formula": "K2NaVI6", "space_group": "R-3", "property": "magnetic ground state among collinear orders", "method": {"name": "r²SCAN+U+rVV10 (U = 1 eV on V)", "program": "dft", "known_error": "On oxides and halides with a U in our tests, it told rightly whether a magnet has a net moment or is an antiferromagnet in 158 of 184, missed measured ordered moments by 0.3 μB on average, and gave an order to 10 of 11 that really have none. Its competing phases and elements may have used any of our builds. Put on one zero, their energies agreed within 0.13 meV per atom in nine of ten, but about one magnetic run in fifty ended in another state."}, "notes": ["The moments are spins alone, and a site's is that within a sphere whose radius is about 0.4 of its atom's shortest bond.", "The values with spin–orbit coupling rest on a further run, with no atom moved and the spins started along c. All the others leave it out.", "In our tests on five chlorides and bromides, the gap in r²SCAN with a U was up to 1.5 eV too narrow.", "With spin–orbit coupling a gap in r²SCAN+U+rVV10 is usually too narrow, so it needn't be nearer the real one than the gap without."], "caution": "Some of these results are doubtful; see the notes after them.", "values": {"magnetic_order": "ferromagnetic", "kind_of_order_is_decided_in_this_method": false, "net_moment_μB_per_formula_unit": 2.0, "magnetisation_T": 0.061, "site_moments_μB": {"V": 2.01}, "with_spin_orbit": {"sizes_of_spin_moments_μB": {"V": 2.02}, "net_spin_moment_μB_per_formula_unit": 2.01}, "without_it_on_the_same_k_points": {"sizes_of_spin_moments_μB": {"V": 2.01}, "net_spin_moment_μB_per_formula_unit": 2.0}, "list_of_orders": [{"order": "parallel spins", "energy_meV_per_magnetic_atom": 0}, {"order": "spins opposed in 1/3 of the V–V pairs at 7.95 Å", "energy_meV_per_magnetic_atom": 0.9}, {"order": "spins opposed in 2/3 of the V–V pairs at 7.95 Å", "energy_meV_per_magnetic_atom": 1.4}, {"order": "spins opposed in all of the V–V pairs at 7.95 Å", "energy_meV_per_magnetic_atom": 1.6}]}, "structure": {"cell": {"a": 8.306, "c": 19.033}, "sites": [["K", "6c", 0, 0, 0.2597], ["Na", "3a", 0, 0, 0], ["V", "3b", 0, 0, 0.5], ["I", "18f", 0.0283, 0.4301, 0.2492]], "relaxed_in": "r²SCAN+U+rVV10 (U = 1 eV on V)", "starting_structure": "a calculated one from the Alexandria database"}, "ground_state": {"method": "r²SCAN+U+rVV10", "program": "dft", "energy_above_hull_meV_per_atom": 49}, "notes_on_the_results": {"notes": ["By their coarse meshes of k-points, the list's energies can be several meV off.", "The magnetic order is undecided, since the lowest states are too close to rank with confidence. One of them has opposed spins and no net moment, and the values are for another. The spins lie 8.0 Å or more apart and hardly couple, so they would be paramagnetic at all but the lowest temperatures.", "This is the lowest state found from five collinear starts. The list's distances and energies, per V, are from rougher runs with fewer k-points, on the structure relaxed from parallel spins. With the full k-points, and relaxed only where that promised a gain, the best other state lies 0.9 meV per V higher. The gap depends on the order: in r²SCAN+U+rVV10 and on the same k-points, another state, with opposed spins and no net moment, has a gap that is 0.07 eV wider. The list leaves out the state without moments, which lies at +1885.", "The electrons with a U may settle in several states, and this is the lowest that a search found in this cell."]}}